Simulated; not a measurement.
{"formula": "CuMgZnF6", "space_group": "P4_2nm", "property": "relaxed structure and formation energy", "method": {"name": "r²SCAN+U (U = 3 eV on Cu)", "program": "dft", "known_error": "On oxides, oxysalts and halides of mono- and divalent Cu in our tests, each left out of the fit of its elements' energies, it missed measured formation enthalpies by 0.02 eV per atom on average. Its competing phases and elements may have used one too. Put on one zero, their energies agreed within 0.13 meV per atom in nine of ten, but about one magnetic run in fifty ended in another state."}, "notes": ["A learned potential took the relaxation's first steps, and DFT finished it. No distortion of lower symmetry was looked for, except any that an order of spins or orbitals brings, so the crystal may be unstable against one.", "The hull is built from a list of measured and predicted phases of these elements, in the same method. Most of those were relaxed by a learned potential and then loosely by DFT, which in a few left the potential's cell as it was.", "The energies of the metals with a U, and of O₂, F₂ and Cl₂, each have a shift that is fitted to measured formation enthalpies.", "A label such as F1 counts that element's sites, in the structure's order.", "Our list of phases has no other structure of this formula, so none was compared.", "Its gap is called direct or indirect in the zone of the magnetic cell, which is twice as large as the crystal's primitive cell and folds its bands.", "In our tests on five chlorides and bromides, the gap in r²SCAN with a U was up to 1.5 eV too narrow. We have tested no fluoride, whose gap may be several eV too narrow.", "r²SCAN+U can choose the wrong magnetic order, or give one to a crystal that really has none."], "caution": "Some of these results are doubtful; see the notes after them.", "structure": {"cell": {"a": 4.606, "c": 9.474}, "sites": [["Cu", "2a", 0, 0, 0], ["Mg", "2a", 0, 0, 0.3332], ["Zn", "2a", 0, 0, 0.6688], ["F", "4c", 0.1976, 0.1976, 0.1723], ["F", "4c", 0.2036, 0.2036, 0.4973], ["F", "4c", 0.2021, 0.2021, 0.8323]], "relaxed_in": "r²SCAN+U (U = 3 eV on Cu)", "before_relaxation": {"source": "a calculated one from the Alexandria database", "space_group": "P4_2nm", "cell": {"a": 4.724, "c": 9.484}, "sites": [["Cu", "2a", 0, 0, 0], ["Mg", "2a", 0, 0, 0.3334], ["Zn", "2a", 0, 0, 0.6674], ["F", "4c", 0.1946, 0.1946, 0.1705], ["F", "4c", 0.1968, 0.1968, 0.4971], ["F", "4c", 0.2001, 0.2001, 0.8336]]}}, "values": {"formation_energy_eV_per_atom": -2.762, "energy_above_hull_meV_per_atom": 15, "band_gap_eV": 2.82, "gap_is_direct": true, "least_direct_gap_eV": 2.82, "density_g_per_cm3": 4.42, "volume_Å3_per_atom": 11.17, "magnetic_order": "antiferromagnetic", "kind_of_order_is_decided_in_this_method": true, "net_moment_μB_per_formula_unit": 0.0, "dimensions_of_bonding": 3, "is_polar": true, "nearest_neighbours_Å": {"Cu–F": 1.93, "Mg–F": 1.94, "Zn–F": 1.97}, "neighbours": {"Cu": "6 F (2 at 1.93, 2 at 2.06 and 2 at 2.08 Å) [CuF₆ octahedron, angles 77 to 102°]", "Mg": "6 F (2 at 1.94, 2 at 2.00 and 2 at 2.04 Å) [MgF₆ octahedron, angles 80 to 99°]", "Zn": "6 F (2 at 1.97, 2 at 2.03 and 2 at 2.10 Å) [ZnF₆ octahedron, angles 78 to 100°]", "F1": "1 Zn at 1.97 Å, 1 Mg at 2.00 Å and 1 Cu at 2.08 Å", "F2": "1 Cu at 1.93 Å, 1 Mg at 2.04 Å and 1 Zn at 2.10 Å", "F3": "1 Mg at 1.94 Å, 1 Zn at 2.03 Å and 1 Cu at 2.06 Å"}, "shortest_distances_of_other_pairs_Å": {"Cu–Zn": 3.14, "Cu–Mg": 3.16, "Mg–Zn": 3.18}, "lowest_mixture_of_other_formulas": [{"formula": "CuF2", "space_group": "P2_1/c", "share_of_atoms": 0.333, "formation_energy_eV_per_atom": -1.878, "structure_is_from": "the Materials Project"}, {"formula": "MgF2", "space_group": "P4_2/mnm", "share_of_atoms": 0.333, "formation_energy_eV_per_atom": -3.849, "structure_is_from": "the Materials Project"}, {"formula": "ZnF2", "space_group": "P4_2/mnm", "share_of_atoms": 0.333, "formation_energy_eV_per_atom": -2.605, "structure_is_from": "the Materials Project"}], "energy_above_that_mixture_meV_per_atom": 15}, "notes_on_the_results": {"notes": ["The formation energy is relative to Cu's fitted energy, hcp Mg, hcp Zn and F₂'s fitted energy.", "Occupations of the d shells' natural orbitals, out of 1 for each spin, with U = 3 eV on Cu: Cu, majority 1.00 × 2, 0.99 × 3 and minority 1.00 × 4, 0.17.", "The electrons with a U may settle in several states, and this is the lowest that a search found in this cell."]}, "run_times": {"relaxation_and_ground_state": ["The learned potential PET-MAD, first guess at the structure, which DFT may not use (18 atoms): 10 s on 4 vCPUs (AMD EPYC).", "r²SCAN+U single point, 11 runs: from 9 s (18 atoms, 75 k-points, light settings) to 46 s (18 atoms, 192 k-points, spin-polarised) on 4 vCPUs (AMD EPYC), summing to 4.1 min.", "r²SCAN+U single point, 5 runs (spin-polarised): from 15 s (36 atoms, 32 k-points, light settings) to 58 s (36 atoms, 96 k-points) on 16 vCPUs, summing to 2.5 min.", "r²SCAN+U search for the lowest filling of the orbitals, 2 runs (spin-polarised, light settings): 24 s (36 atoms, 8 k-points) and 93 s (18 atoms, 16 k-points) on 4 vCPUs (AMD EPYC).", "r²SCAN+U relaxation (18 atoms, 75 k-points, spin-polarised, 6 steps): 18 s on 16 vCPUs (AMD EPYC).", "r²SCAN+U single point with band energies, 2 runs (36 atoms, 96 k-points, spin-polarised): 97 s (bands at 54 k-points) and 1.7 min (bands at 72 k-points) on 16 vCPUs (AMD EPYC).", "Together these used 2.0 vCPU-hours."]}}